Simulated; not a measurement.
{"formula": "Sc4As3Te", "space_group": "P6_3/mmc", "property": "surface energy and work function", "of": {"face": "(1 0 -1 0)", "termination": "Sc2As2Te, with Sc4As2 at 1.14 Å beneath it as cut"}, "method": {"name": "r²SCAN on a slab", "program": "dft", "known_error": "In our r²SCAN tests, work functions were 0.2 eV too low on average and up to 0.7 (37 faces of 16 crystals), and five elements' mean surface energies within 21% of measurement; compounds' are untested."}, "notes": ["The surface stress is rough: in our test on one face of a metal, it went from 0.8 to 1.9 N/m with the mesh and the thickness.", "The cut breaks 15.8 Sc–As (2.67 to 2.78 Å) and 3.9 Sc–Te (2.98 Å) bonds per nm², for the two new faces together.", "The slab is bare and stoichiometric. A learned potential (PET-OMat) chose its cut and starting positions, from which r²SCAN relaxed it. A reconstruction may have been missed, and no other thickness was tried.", "The values leave out spin–orbit coupling."], "caution": "The crystal's structure or ground state is in some doubt; see the notes after the results.", "structure": {"cell": {"a": 3.939, "c": 25.781}, "sites": [["Sc", "4e", 0, 0, 0.1751], ["Sc", "4f", "1/3", "2/3", 0.0585], ["As", "2a", 0, 0, 0], ["As", "4f", "1/3", "2/3", 0.6206], ["Te", "2c", "1/3", "2/3", 0.25]], "relaxed_in": "r²SCAN", "starting_structure": "a guess, made by putting other elements into another crystal's structure, and relaxing or resizing it with learned potentials", "slab": {"atoms": 48, "thickness_A": 10.2, "surface_cell": {"a": 3.94, "b": 25.78, "gamma": 90.0}}}, "values": {"surface_energy_J_per_m2": 1.56, "work_function_eV": 4.16, "tensile_surface_stress_averaged_over_directions_N_per_m": -0.2, "outer_atoms_move_out_from_slab_middle_A": {"Sc": -0.52, "As": 0.12, "Te": -0.06}}, "ground_state": {"method": "r²SCAN", "program": "dft", "energy_above_hull_meV_per_atom": 1, "magnetic_order": "none"}, "notes_on_the_results": {"notes": ["The remaining notes are on the crystal's structure and ground state.", "Learned potentials relaxed some other structures of this formula and put them higher, and DFT didn't calculate them, so one may still be lower."]}, "run_times": {"this_property": ["The learned potential PET-OMat, first guess at the structure, which DFT may not use (16 atoms): 10 s on 4 vCPUs (Intel Xeon).", "The learned potential PET-OMat, screening and relaxations of candidate slabs, 4 runs: from 45 s (at most 112 atoms, 1 face) to 3.2 min (at most 112 atoms, 13 faces) on 16 vCPUs (AMD EPYC), summing to 8.3 min.", "r²SCAN relaxation in a fixed cell, 3 runs (cell with vacuum): from 49 s (32 atoms, 60 k-points, 4 steps) to 4.9 min (64 atoms, 20 k-points, 6 steps) on 16 vCPUs, summing to 7.3 min.", "r²SCAN single point, 6 runs: from 30 s (32 atoms, 336 k-points) to 11 min (64 atoms, 42 k-points, cell with vacuum) on 16 vCPUs, summing to 15 min.", "Together these used 8.2 vCPU-hours.", "These runs were for 3 cuts of its faces together."]}}